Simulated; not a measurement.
{"formula": "V3SnN", "space_group": "Cmcm", "property": "relaxed structure and formation energy", "method": {"name": "r²SCAN", "program": "dft", "known_error": "On magnetic metals in our tests, it missed measured formation enthalpies by 0.08 eV per atom and volumes by 2% on average. Its competing phases and elements may have used any of our builds. Put on one zero, their energies agreed within 0.13 meV per atom in nine of ten, but about one magnetic run in fifty ended in another state."}, "notes": ["A learned potential took the relaxation's first steps, and DFT finished it. No distortion of lower symmetry was looked for, except any that an order of spins or orbitals brings, so the crystal may be unstable against one.", "The values with spin–orbit coupling rest on a further run, with no atom moved and the spins started along c. All the others leave it out.", "The hull is built from a list of measured and predicted phases of these elements, in the same method. Most of those were relaxed by a learned potential and then loosely by DFT, which in a few left the potential's cell as it was.", "In our tests the cohesive energies of 22 transition metals missed by 0.4 eV per atom on average, and a compound carries its elements' errors in proportion.", "The states at the Fermi level are averaged over about 0.1 eV.", "A label such as V1 counts that element's sites, in the structure's order.", "The formation energy is relative to bcc V, grey Sn and N₂ molecules.", "Our list of phases has no other structure of this formula, so none was compared.", "r²SCAN can give a metal moments that are too large, or that the real one lacks, and can choose the wrong order."], "structure": {"cell": {"a": 3.087, "b": 11.343, "c": 7.873}, "sites": [["V", "4c", 0, 0.03, 0.25], ["V", "8f", 0, 0.3922, 0.0488], ["Sn", "4c", 0, 0.7388, 0.25], ["N", "4a", 0, 0, 0]], "relaxed_in": "r²SCAN", "before_relaxation": {"source": "a calculated one from the Open Quantum Materials Database", "space_group": "Cmcm", "cell": {"a": 3.057, "b": 11.069, "c": 7.944}, "sites": [["V", "4c", 0, 0.0195, 0.25], ["V", "8f", 0, 0.3891, 0.0477], ["Sn", "4c", 0, 0.7373, 0.25], ["N", "4a", 0, 0, 0]]}}, "values": {"formation_energy_eV_per_atom": -0.604, "energy_above_hull_meV_per_atom": 104, "cohesive_energy_eV_per_atom": 5.02, "band_gap_eV": 0.0, "states_at_fermi_level_per_eV_per_atom": 0.48, "unenhanced_sommerfeld_coefficient_mJ_per_K2_per_mol_of_atoms": 1.12, "density_g_per_cm3": 6.88, "volume_Å3_per_atom": 13.78, "magnetic_order": "antiferromagnetic", "kind_of_order_is_decided_in_this_method": true, "net_moment_μB_per_formula_unit": 0.0, "formation_energy_with_spin_orbit_eV_per_atom": -0.604, "band_gap_with_spin_orbit_eV": 0.0, "states_at_fermi_level_with_spin_orbit_per_eV_per_atom": 0.48, "dimensions_of_bonding": 3, "is_polar": false, "nearest_neighbours_Å": {"V–N": 2.0, "V–Sn": 2.78}, "neighbours": {"V1": "2 N at 2.00 Å (160° apart), 10 V (4 at 2.71, 4 at 2.95 and 2 at 3.09 Å) and 2 Sn at 2.83 Å", "V2": "2 N at 2.01 Å (101° apart), 8 V at 2.56 to 3.17 Å and 3 Sn (1 at 2.78 and 2 at 2.81 Å)", "Sn": "8 V (2 at 2.78, 4 at 2.81 and 2 at 2.83 Å) and 2 Sn at 3.09 Å", "N": "6 V (2 at 2.00 and 4 at 2.01 Å) [NV₆ octahedron, angles 79 to 101°]"}, "lowest_mixture_of_other_formulas": [{"formula": "V2N", "space_group": "P-31m", "share_of_atoms": 0.6, "formation_energy_eV_per_atom": -1.094, "structure_is_from": "the Materials Project"}, {"formula": "V2Sn", "space_group": "I4/mmm", "share_of_atoms": 0.3, "formation_energy_eV_per_atom": -0.17, "structure_is_from": "OQMD"}, {"formula": "Sn", "share_of_atoms": 0.1}], "energy_above_that_mixture_meV_per_atom": 104}, "notes_on_the_results": {"notes": ["The relaxed crystal is itself among the listed phases, one built by analogy with a form of V₃GeN."]}, "run_times": {"relaxation_and_ground_state": ["The learned potential PET-OMat, first guess at the structure, which DFT may not use (10 atoms): 8 s on 4 vCPUs (Intel Xeon).", "r²SCAN single point, 5 runs (10 atoms, spin-polarised): from 76 s (80 k-points) to 5.9 min (288 k-points, light settings) on 4 vCPUs (Intel Xeon), summing to 18 min.", "r²SCAN relaxation, 6 runs: from 8 s (10 atoms, 288 k-points, 7 steps) to 74 s (10 atoms, 288 k-points, spin-polarised, 9 steps) on 16 vCPUs, summing to 3.2 min.", "r²SCAN single point, 13 runs (10 atoms): from 15 s (288 k-points, light settings) to 80 s (270 k-points, spin-polarised, light settings) on 4 vCPUs (Intel Xeon), summing to 10 min.", "r²SCAN single point, 21 runs (spin-polarised): from 6 s (20 atoms, 144 k-points, light settings) to 65 s (10 atoms, 800 k-points) on 16 vCPUs, summing to 7.0 min.", "r²SCAN single point with band energies (20 atoms, 400 k-points, bands at 162 k-points, spin-polarised): 1.8 min on 16 vCPUs (Intel Xeon).", "r²SCAN single point with density of states (20 atoms, 72 k-points, 576-point k-mesh for the density of states, spin-polarised): 19 s on 16 vCPUs (AMD EPYC).", "r²SCAN+SOC single point with density of states (20 atoms, 72 k-points, 576-point k-mesh for the density of states): 87 s on 16 vCPUs (AMD EPYC).", "Together these used 5.5 vCPU-hours."]}}